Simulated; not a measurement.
{"formula": "SrNiGa2", "space_group": "Cmcm", "property": "plasma frequency and Fermi velocity", "method": {"name": "r²SCAN", "program": "The DFT code and BoltzTraP2 26.3.1", "known_error": "In our tests on 28 metals, its plasma frequencies missed the measured ones by 13% in the median and were mostly too high, most of all in the magnets Fe and FeSn, at 1.7 and 2.6 times the measured."}, "notes": ["BoltzTraP2 interpolated the bands from 4212 irreducible k-points. The sums over the Fermi surface are at 300 K, without spin–orbit coupling. The plasma frequency is Drude's, unscreened. All electrons are taken to have one mean free path λ, which isn't calculated. Correlations that make electrons heavier are left out."], "values": {"plasma_frequency_eV": 4.35, "rms_fermi_velocity_1e5_m_per_s": 5.46, "resistivity_times_mean_free_path_1e-16_ohm_m2": 15.1, "lowest_plasma_frequency_eV": 3.37, "highest_plasma_frequency_eV": 4.89, "resistivity_times_mean_free_path_along_best_axis_1e-16_ohm_m2": 12.7, "resistivity_times_mean_free_path_along_worst_axis_1e-16_ohm_m2": 21.7}, "structure": {"cell": {"a": 4.042, "b": 11.245, "c": 7.065}, "sites": [["Sr", "4c", 0, 0.0466, 0.25], ["Ni", "4c", 0, 0.7773, 0.25], ["Ga", "8f", 0, 0.3204, 0.0606]], "relaxed_in": "r²SCAN", "starting_structure": "a calculated one from the Alexandria database"}, "ground_state": {"method": "r²SCAN", "program": "dft", "energy_above_hull_meV_per_atom": 22, "magnetic_order": "none"}, "notes_on_the_results": {"notes": ["The plasma frequency is 4.89 eV along c, 4.63 along a and 3.37 along b, with a root mean square of 4.35. On their own k-mesh, these sums have 0.49 states per eV and atom at the Fermi level.", "The resistivity times λ is 12.7 × 10⁻¹⁶ Ω m² along c, 13.6 along a and 21.7 along b, with a harmonic mean of 15.1."]}, "run_times": {"this_property": ["r²SCAN single point with band energies (8 atoms, 300 k-points, bands at 102 k-points): 17 s on 4 vCPUs (AMD EPYC).", "r²SCAN single point with band energies, 10 runs (8 atoms, 300 k-points): from 14 s (bands at 228 k-points) to 28 s (bands at 1,404 k-points) on 16 vCPUs (AMD EPYC), summing to 3.2 min.", "BoltzTraP2, band interpolation and Boltzmann transport, 4 runs (8 atoms, 6 bands): from 5 s (102 irreducible k-points) to 13 s (1,463 irreducible k-points) on 4 vCPUs (AMD EPYC), summing to 30 s.", "BoltzTraP2, band interpolation and Boltzmann transport (8 atoms, 6 bands, 4,212 irreducible k-points): 71 s on 32 vCPUs (AMD EPYC).", "Together these used 92 vCPU-minutes."]}}